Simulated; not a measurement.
{"formula": "La3PtGa3", "space_group": "C2/m", "property": "relaxed structure and formation energy", "method": {"name": "r²SCAN", "program": "dft", "known_error": "On alloys and other crystals with few anions or none in our tests, it missed measured formation enthalpies by 0.05 eV per atom and volumes by 1.5% on average. Its competing phases and elements may have used any of our builds. Put on one zero, their energies agreed within 0.13 meV per atom in nine of ten, but about one magnetic run in fifty ended in another state."}, "notes": ["The values with spin–orbit coupling rest on a further run, with no atom moved. All the others leave it out.", "The hull is built from a list of measured and predicted phases of these elements, in the same method. Most of those were relaxed by a learned potential and then loosely by DFT, which in a few left the potential's cell as it was.", "In our tests the cohesive energies of 22 transition metals missed by 0.4 eV per atom on average, and a compound carries its elements' errors in proportion.", "The states at the Fermi level are averaged over about 0.1 eV.", "A label such as La1 counts that element's sites, in the structure's order.", "The formation energy is relative to double hcp La, fcc Pt and α-Ga.", "Our list of phases has no other structure of this formula, so none was compared."], "values": {"formation_energy_eV_per_atom": -0.847, "energy_above_hull_meV_per_atom": 66, "cohesive_energy_eV_per_atom": 4.56, "band_gap_eV": 0.0, "states_at_fermi_level_per_eV_per_atom": 0.72, "unenhanced_sommerfeld_coefficient_mJ_per_K2_per_mol_of_atoms": 1.69, "density_g_per_cm3": 7.65, "volume_Å3_per_atom": 25.47, "magnetic_order": "none", "formation_energy_with_spin_orbit_eV_per_atom": -0.845, "band_gap_with_spin_orbit_eV": 0.0, "states_at_fermi_level_with_spin_orbit_per_eV_per_atom": 0.72, "dimensions_of_bonding": 3, "is_polar": false, "nearest_neighbours_Å": {"Pt–Ga": 2.58, "Ga–Ga": 2.59, "La–Pt": 3.16, "La–Ga": 3.18}, "neighbours": {"La1": "7 Ga at 3.19 to 3.52 Å, 4 Pt (1 at 3.24, 2 at 3.31 and 1 at 3.51 Å) and 4 La (1 at 3.61, 1 at 3.73 and 2 at 4.04 Å)", "La2": "7 Ga at 3.22 to 3.30 Å and 6 La (1 at 3.84, 1 at 3.92 and 4 at 4.01 Å)", "La3": "2 Pt at 3.16 Å, 6 Ga at 3.18 to 3.40 Å and 6 La at 3.73 to 4.04 Å", "Pt": "4 Ga (2 at 2.58, 1 at 2.67 and 1 at 2.73 Å) and 6 La at 3.16 to 3.51 Å", "Ga1": "3 Pt (2 at 2.58 and 1 at 2.67 Å), 6 La at 3.18 to 3.52 Å and 3 Ga (2 at 3.44 and 1 at 3.46 Å)", "Ga2": "2 Ga at 2.59 and 2.67 Å (110° apart) and 7 La (2 at 3.22, 4 at 3.27 and 1 at 3.30 Å)", "Ga3": "1 Ga at 2.67 Å, 1 Pt at 2.73 Å (Ga–Ga–Pt 109°) and 7 La at 3.20 to 3.40 Å"}, "shortest_distances_of_other_pairs_Å": {"Pt–Pt": 3.96}, "lowest_mixture_of_other_formulas": [{"formula": "La2Ga3", "space_group": "Cmcm", "share_of_atoms": 0.714, "formation_energy_eV_per_atom": -0.768, "structure_is_from": "Alexandria"}, {"formula": "LaPt", "space_group": "Cmcm", "share_of_atoms": 0.286, "formation_energy_eV_per_atom": -1.273, "structure_is_from": "the Materials Project"}], "energy_above_that_mixture_meV_per_atom": 66}, "structure": {"cell": {"a": 11.353, "b": 4.488, "c": 14.775, "beta": 108.69}, "sites": [["La", "4i", 0.0275, 0, 0.3861], ["La", "4i", 0.1085, 0, 0.9203], ["La", "4i", 0.2348, 0, 0.235], ["Pt", "4i", 0.2568, 0, 0.612], ["Ga", "4i", 0.3392, 0, 0.4621], ["Ga", "4i", 0.4011, 0, 0.9256], ["Ga", "4i", 0.4666, 0, 0.7674]], "relaxed_in": "r²SCAN", "before_relaxation": {"source": "a guess, made by putting other elements into a known structure and scaling its cell", "space_group": "C2/m", "cell": {"a": 11.188, "b": 4.544, "c": 14.742, "beta": 108.83}, "sites": [["La", "4i", 0.0246, 0, 0.3787], ["La", "4i", 0.1062, 0, 0.9259], ["La", "4i", 0.2292, 0, 0.228], ["Pt", "4i", 0.2615, 0, 0.6141], ["Ga", "4i", 0.3683, 0, 0.4588], ["Ga", "4i", 0.3862, 0, 0.9247], ["Ga", "4i", 0.4866, 0, 0.7723]]}}, "notes_on_the_results": {"notes": ["DFT reaches this structure both by itself and after a learned potential has taken the relaxation's first steps. No distortion of lower symmetry was looked for, except any that an order of spins or orbitals brings, so the crystal may be unstable against one.", "No lower state came from starting with parallel or opposed spins."]}, "run_times": {"relaxation_and_ground_state": ["The learned potential PET-MAD, first guess at the structure, which DFT may not use (14 atoms): 13 s on 4 vCPUs (AMD EPYC).", "r²SCAN single point, 3 runs (14 atoms): from 20 s (108 k-points, light settings) to 1.8 min (36 k-points, spin-polarised) on 4 vCPUs (AMD EPYC), summing to 3.4 min.", "r²SCAN single point, 10 runs (14 atoms): from 14 s to 46 s (both of those: 108 k-points, spin-polarised, light settings) on 16 vCPUs (AMD EPYC), summing to 4.4 min.", "r²SCAN relaxation, 2 runs (14 atoms): 14 s (48 k-points, 6 steps) and 27 s (120 k-points, 8 steps) on 16 vCPUs (AMD EPYC).", "r²SCAN single point with band energies (14 atoms, 144 k-points, bands at 232 k-points): 41 s on 16 vCPUs (AMD EPYC).", "r²SCAN single point with density of states (14 atoms, 100 k-points, 800-point k-mesh for the density of states): 30 s on 16 vCPUs (AMD EPYC).", "r²SCAN+SOC single point with density of states (14 atoms, 100 k-points, 800-point k-mesh for the density of states): 2.1 min on 16 vCPUs (AMD EPYC).", "Together these used 2.5 vCPU-hours."]}}